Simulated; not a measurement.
{"formula": "La4Zn3Sn", "space_group": "R-3m", "property": "Bader charges", "method": {"name": "r²SCAN, with Bader's analysis of the density", "program": "our DFT code", "known_error": "In our tests on over 100 crystals, our DFT code's and VASP's mean charges of an element differed by 0.01 e in the median, and by about 0.3 e at most, in perchlorates, where our DFT code's match a calculation with all the electrons."}, "notes": ["Sites are numbered by element in the order of the structure's list, and are given only where an element's atoms differ by 0.05 e or more.", "A Bader charge is not an oxidation state: in a salt it's usually smaller, and in an alloy it also counts how the atoms share the space.", "Our own script averages the atoms' charges, and gives any maximum of the density on a bond between two like atoms of a non-metal or metalloid to those atoms.", "Electrons between the atoms, as in an electride, count as an atom's unless the density has a maximum there.", "The values leave out spin–orbit coupling."], "values": {"mean_charges_e": {"La": 1.18, "Zn": -1.03, "Sn": -1.6}, "charges_of_unlike_sites_e": {"La1": 1.22, "La2": 1.14, "Zn1": -1.16, "Zn2": -0.97}, "mean_basin_volumes_Å3": {"La": 25.7, "Zn": 27.2, "Sn": 38.2}}, "structure": {"cell": {"a": 5.373, "c": 26.734}, "sites": [["La", "6c", 0, 0, 0.121], ["La", "6c", 0, 0, 0.3704], ["Zn", "3a", 0, 0, 0], ["Zn", "6c", 0, 0, 0.2537], ["Sn", "3b", 0, 0, 0.5]], "relaxed_in": "r²SCAN", "starting_structure": "a calculated one from the Alexandria database"}, "ground_state": {"method": "r²SCAN", "program": "our DFT code", "energy_above_hull_meV_per_atom": 53, "magnetic_order": "none"}, "run_times": {"this_property": ["Our DFT code, r²SCAN single point with Bader charges (8 atoms, 500 k-points): 28 s on 4 vCPUs (AMD EPYC)."]}}